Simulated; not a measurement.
{"property": "capture of carriers at a defect's level", "host": "α-Al₂O₃", "formula": "Al2O3", "space_group": "R-3c", "defect": "Ca on a site of Al next to Si on a site of Al", "symbol": "Ca_Al–Si_Al", "level": "(+1/0)", "series": ["Capture at the levels of Ca_Al–Si_Al in α-Al₂O₃", "Capture at the (+1/0) level of Ca_Al in α-Al₂O₃, alone and with a neighbouring defect", "Capture at the (+1/0) level of Si_Al in α-Al₂O₃, alone and with a neighbouring defect"], "method": "Every value is calculated by DFT, and not measured, in our plane-wave PAW DFT code. Each is under its method's name: the screened hybrid HSE06; DD-r²SCAN, which is r²SCAN with a share of 1/ε∞ = 0.322 of unscreened exact exchange; the middle-range hybrid HISS; or plain r²SCAN, whose gap is too narrow. The cell has 190 sites, on r²SCAN's lattice, with one mean-value k-point and smooth cutoffs centred on 510 eV (HSE06 and HISS) and 540 eV (DD-r²SCAN and r²SCAN). Each charge's start came from a search of many sites, shapes and spins in r²SCAN and HSE06, on an earlier build. HSE06 relaxed those starts. To find two states that a downhill path joins, one charge's structure is then given the other charge and relaxed. Each method relaxed both states at those spins, and followed each along the line through the minima, with closed shells kept unpolarised. Lower electronic states were searched for at both minima's structures, and not at the other points. The points take a looser SCF tolerance than the default, which moved a test's energy by under 0.2 meV. Where the carrier leaves its orbital on the defect, the difference of the two curves is extended as a straight line. Levels have Kumagai and Oba's correction (Phys. Rev. B 89, 195205), and count from that method's own band edges. The ions beyond the cell are added, as a second vibration that a point charge displaces, to the relaxation energies, Huang–Rhys factors, light, barriers and cross-sections. Cross-sections follow Alkauskas, Yan and Van de Walle (Phys. Rev. B 90, 075202), on each method's anharmonic curves. All take HSE06's electron–phonon coupling with the bands within 26 meV of the edge, uncorrected for the cell's charge, and a point charge's Sommerfeld factor at HSE06's harmonic mean mass. That analysis is by our own code. There is no spin–orbit coupling, dispersion term, vibrational entropy or narrowing of the gap by vibrations.", "lab_check": {"result": "This kind missed most of the marks that were set before it was compared with measurements. Only its levels passed. The figures are HSE06's, mostly for Si, Ge and GaN, and no gate oxide or silicon nitride was checked.", "levels": "Passed in HSE06 and DD-r²SCAN, and missed in the other two. 55 of 57 were found, and missed by 0.13 eV on average (10% of the gap), and by up to 0.67. DD-r²SCAN's missed by 0.13, HISS's by 0.18 and r²SCAN's by 0.28. Differences within a host missed by 0.14 eV, which is 90% of their mean size, though those over 0.2 eV had the right sign in 93% of pairs. The only three in oxides (Ga₂O₃ and ZnO) were all about 0.4 eV too shallow (34 to 71% of their depth). HSE06's gaps of GaN and AlN are 8% too narrow, and the other hybrids' 5 to 16% too wide. Oxides' gaps may be further off.", "relaxation_energies": "Missed. 20 were too large by 0.17 eV on average (53% of the measured mean), as an offset and not a factor, and the other hybrids' were larger still. In GaN about 0.07 eV of that comes from how the measured ones are defined. Changes within a host were good to 28%, and those over 0.1 eV had the right sign in 96% of pairs. Ten phonon energies were 37% too low, largely as they leave out the ions beyond the cell.", "light": "Missed. All 16 energies were too low, by 0.45 eV on average (17%; DD-r²SCAN's missed by 12% and HISS's by 11%) and by up to 1.3 in ZnO, though changes over 0.2 eV within a host all had the right sign. Ten widths in GaN were within 11% on average, but their order was unreliable.", "cross_sections": "Missed badly. 30 of 44 got a value. The 16 that release under three times their relaxation energy were off by a median factor of 10, and by up to 10⁵. The other 14 were off by a median factor of about 6,000, and by up to 10¹⁰ or more, nearly all too low, as were all 7 at attractive centres.", "barriers": "Missed. The cross-sections' own had a value for only 11, which missed by 0.02 eV on average, or as much as their size. Of the 16 classical barriers on the curves, 8 were under 0.1 eV, and the rest were 0.12 to 2.3 eV. So a high barrier or a small cross-section here doesn't show that the real capture is slow."}, "known_error": "A random sample, of 69 levels of 25 defects, was repeated in HSE06 in a cell about twice as large, at one k-point. In gaps over 2 eV the levels moved by 0.3% of the gap on average, the relaxation energies by 1.5% of their mean and the barriers by 5% of theirs. In narrower gaps those were 1.3%, 7% and 27%, the last mostly in a few cases. Cross-sections typically moved under twofold, but at worst by over 10⁵ (in Ge). By the later, fuller set of those repeats, about one in nine distances between the minima, and one in seven Huang–Rhys factors, moved by 10% or more. Searching 26 crossings in all coordinates changed their barriers by about 20% of their mean, and lowered 5 by over 0.1 eV. In a small cell, VASP's HSE06 repeated 172 sums of the two relaxation energies to 0.3% of their mean in the wider gaps, and to 0.5% in the narrower. In one more it ended in another electronic state, and was 55% higher. A barrier that rests on an extended curve is rough. Searching 61 defects again, with three times the random moves, found a lower state at 7 of their 183 stable charges (4%).", "definitions": "Q is the mass-weighted distance along the straight line from the higher charge's minimum (x = 0) to the lower's (x = 1). A charge's relaxation energy is its energy at the other's structure above its own minimum. Its phonon energy is from the cell's curvature along Q about that minimum, and its Huang–Rhys factor counts the phonons in its relaxation. A barrier on the curves is the least classical energy at which the two states meet, with the carrier at its band's edge. Tunnelling or a crossing off the line can make a real activation energy far lower, and a repulsive centre's field adds to it. Marcus's is (released − λ)²/4λ, for the mean relaxation energy λ, where the two are within twofold. A capture is inverted if it releases more than the final charge's relaxation energy. Light's energies are vertical ones, between the level and that band's edge. They're given where they lie in the gap and both charges keep the carrier on the defect, and don't show that it glows. A width is at half height, for a Gaussian. It takes one vibration along the line for all those in the cell, and so is narrower than they would give wherever soft and stiff ones both take part. A cross-section is for direct capture by many phonons alone, into one final structure, and is the coefficient over √(3kT/m), with the density-of-states mass. It leaves out capture through excited or hydrogen-like states, other vibrations, Auger capture and light, so a real one can be far larger. The carrier is taken to be in its band, though many oxides trap holes by themselves. A host's atom between the sites, with an empty site beside it, has sometimes just swung aside by about 1 Å, with its bonds whole. A small v is a vacancy.", "notes_with_values_in_HSE06_unless_they_name_another_method": ["Some of these results are doubtful; see the notes after them."], "band_gap_eV": {"HSE06": 8.11, "DD-r²SCAN": 10.15, "HISS": 9.45, "r²SCAN": 7.15}, "level_above_valence_band_eV": {"HSE06": 0.71, "DD-r²SCAN": 1.66, "HISS": 1.12, "r²SCAN": 0.12}, "distance_between_the_minima_u½Å": {"HSE06": 1.76, "DD-r²SCAN": 2.09, "HISS": 1.93, "r²SCAN": 1.46}, "longest_move_of_an_atom_Å": {"HSE06": 0.17, "DD-r²SCAN": 0.2, "HISS": 0.2, "r²SCAN": 0.13}, "part_of_each_relaxation_energy_from_ions_beyond_the_cell_eV": 0.39, "states": [{"charge": 1, "net_spin_μB": 1, "structure_in_HSE06": "One Si lies on a 6-fold site of Al, with 6 O at 1.80 to 1.84 Å. One Ca lies 0.38 Å from a 6-fold site of Al, with 6 O at 2.06 to 2.36 Å. Those two atoms are 2.91 Å apart.", "relaxation_is_a_rough_one_from_an_extended_curve_in": "HSE06 and r²SCAN", "relaxation_energy_eV": {"HSE06": 1.2, "DD-r²SCAN": 1.49, "HISS": 1.46, "r²SCAN": 0.75}, "phonon_energy_meV": {"HSE06": 52, "DD-r²SCAN": 50, "HISS": 53, "r²SCAN": 39}, "Huang_Rhys_factor": {"HSE06": 19.0, "DD-r²SCAN": 26.0, "HISS": 24.0, "r²SCAN": 13.0}}, {"charge": 0, "net_spin_μB": 0, "structure_in_HSE06": "One Si lies on a 6-fold site of Al, with 6 O at 1.81 to 1.82 Å. One Ca lies 0.34 Å from a 6-fold site of Al, with 6 O at 2.06 to 2.32 Å. Those two atoms are 2.88 Å apart.", "relaxation_energy_eV": {"HSE06": 1.73, "DD-r²SCAN": 1.92, "HISS": 1.95, "r²SCAN": 1.27}, "phonon_energy_meV": {"HSE06": 61, "DD-r²SCAN": 57, "HISS": 61, "r²SCAN": 60}, "Huang_Rhys_factor": {"HSE06": 25.0, "DD-r²SCAN": 30.0, "HISS": 29.0, "r²SCAN": 18.0}}], "electron_capture": {"reaction": "Ca_Al–Si_Al(+1) + e⁻ → Ca_Al–Si_Al(0)", "centre": "attractive", "energy_released_eV": {"HSE06": 7.41, "DD-r²SCAN": 8.48, "HISS": 8.33, "r²SCAN": 7.04}, "barrier_on_the_curves_eV": {"HSE06": "over 2.5", "DD-r²SCAN": "over 2.5", "HISS": "over 2.5", "r²SCAN": "over 2.5"}, "Marcus's_barrier_eV": {"HSE06": "over 2.5", "DD-r²SCAN": "over 2.5", "HISS": "over 2.5", "r²SCAN": "over 2.5"}, "emitted_light_eV": {"HSE06": 5.67, "DD-r²SCAN": 6.56, "HISS": 6.37, "r²SCAN": 5.77}, "its_width_at_0_K_eV": {"HSE06": 0.86, "DD-r²SCAN": 0.83, "HISS": 0.89, "r²SCAN": 0.8}, "absorbed_light_that_frees_the_carrier_eV": {"DD-r²SCAN": 9.98}, "doubts_on_the_cross_section": "In HSE06 the capture releases over three times its relaxation energy, where one vibration gives far too little, and other routes usually take over. An attractive centre often captures much faster through its hydrogen-like states.", "direct_multiphonon_cross_section_at_300_K_cm²": {"HSE06": "under 1e-24", "DD-r²SCAN": "under 1e-24", "HISS": "under 1e-24", "r²SCAN": "under 1e-24"}, "in_HSE06": {"coupling_eV_per_u½Å": 0.016, "coupling_taken_at": "Ca_Al–Si_Al(+1)", "Sommerfeld_factor_at_300_K": 10.0}}, "hole_capture": {"reaction": "Ca_Al–Si_Al(0) + h⁺ → Ca_Al–Si_Al(+1)", "centre": "neutral", "energy_released_eV": {"HSE06": 0.71, "DD-r²SCAN": 1.66, "HISS": 1.12, "r²SCAN": 0.12}, "barrier_rests_on_an_extended_curve_in": "HSE06, DD-r²SCAN, HISS and r²SCAN", "barrier_on_the_curves_eV": {"HSE06": 0.07, "DD-r²SCAN": 0.01, "HISS": 0.04}, "Marcus's_barrier_eV": {"HSE06": 0.1, "DD-r²SCAN": 0.0, "HISS": 0.05, "r²SCAN": 0.2}, "emitted_light_eV": {"DD-r²SCAN": 0.17}, "absorbed_light_that_frees_the_carrier_eV": {"HSE06": 2.44, "DD-r²SCAN": 3.59, "HISS": 3.07, "r²SCAN": 1.38}, "doubts_on_the_cross_section": "The coupling along the line is very weak, as it is where symmetry forbids it, so other vibrations, or a band just past the edge, may carry the capture.", "direct_multiphonon_cross_section_at_300_K_cm²": {"HSE06": 1.6e-17, "DD-r²SCAN": 1.2e-16, "HISS": 3.7e-17, "r²SCAN": 8.3e-19}, "its_range_among_the_hybrids_in_decades": 0.9, "in_HSE06": {"coupling_eV_per_u½Å": 0.0034, "coupling_taken_at": "Ca_Al–Si_Al(+1)", "Sommerfeld_factor_at_300_K": 1.0, "coefficient_at_300_K_cm³_per_s": 1.3e-10, "cross_section_cm²": {"150 K": 2.1e-17, "450 K": 1.5e-17}, "its_activation_energy_near_300_K_eV": -0.01}}, "agreement_between_methods": {"the_level_lies": {"in the gap's lower half": "HSE06, DD-r²SCAN, HISS and r²SCAN"}, "the_lower_barrier_on_the_curves_is": {"the hole's": "HSE06, DD-r²SCAN, HISS and r²SCAN"}, "the_electron's_capture_is": {"inverted": "HSE06, DD-r²SCAN, HISS and r²SCAN"}, "the_hole's_capture_is": {"not inverted": "HSE06, HISS and r²SCAN", "inverted": "DD-r²SCAN"}, "range_of_λ_among_the_hybrids_as_percent_of_its_mean": 15}, "atoms_in_HSE06": {"orbital_that_takes_the_carrier": "By Löwdin's projections at x = 0.5 and one k-point, which can make like atoms differ, it has 40% on O9 (mostly p) and 36% on O12 (mostly p), and 11% on the half of the atoms that is furthest from the defect.", "bonds_and_near_distances_that_change_most_Å_from_+1_to_0": ["O9–O12 2.12 → 2.35", "O12–Al2 2.175 → 2.005", "O12–Al4 1.963 → 1.807", "O10–Ca1 3.003 → 3.093", "Al2–O11 1.807 → 1.897", "Al3–O15 1.898 → 1.984", "Al1–O9 1.870 → 1.790"], "columns": "atom | place at x = 0, in Å from the defect's middle | move to x = 1, in Å | moments at x = 0 and 1, in μB | Bader charges likewise", "nearest_atoms": ["Si1 | -0.04 0.01 -1.45 | 0.00 -0.01 0.00 | 0.00 0.00 | 3.30 3.30", "Ca1 | 0.04 -0.01 1.45 | -0.08 0.01 -0.03 | 0.02 0.00 | 1.55 1.53", "O1 | -0.90 1.30 -2.37 | 0.00 0.00 -0.01 | 0.00 0.00 | -1.71 -1.71", "O2 | 1.51 0.10 -2.38 | 0.00 0.00 0.00 | 0.00 0.00 | -1.70 -1.71", "O3 | -0.74 -1.39 -2.37 | 0.00 0.00 -0.01 | 0.00 0.00 | -1.70 -1.71", "O4 | -1.49 -0.03 -0.35 | -0.02 -0.01 -0.02 | 0.00 0.00 | -1.68 -1.68", "O5 | 0.67 1.28 -0.36 | -0.01 0.01 -0.01 | 0.00 0.00 | -1.68 -1.68", "O6 | 0.73 -1.26 -0.36 | -0.01 0.01 -0.01 | 0.00 0.00 | -1.68 -1.68", "O7 | -0.92 1.75 1.96 | -0.01 0.03 0.01 | 0.00 0.00 | -1.67 -1.68", "O8 | -1.13 -1.63 1.96 | -0.01 -0.03 0.00 | 0.00 0.00 | -1.67 -1.68", "O9 | 2.10 -0.19 1.98 | -0.16 0.07 -0.02 | 0.39 0.00 | -1.35 -1.68", "O10 | 0.88 1.33 4.01 | -0.01 0.03 0.04 | 0.01 0.00 | -1.72 -1.73", "O11 | 0.65 -1.46 4.05 | 0.03 -0.01 0.00 | 0.00 0.00 | -1.73 -1.73", "Al1 | 2.45 1.44 2.83 | -0.04 -0.04 -0.04 | 0.01 0.00 | 2.59 2.59", "Al2 | 2.33 -1.41 3.37 | 0.07 0.05 -0.12 | 0.01 0.00 | 2.58 2.59", "O12 | 3.86 -1.36 1.83 | 0.03 -0.08 0.08 | 0.46 0.00 | -1.31 -1.72", "O13 | -0.75 4.11 1.91 | -0.01 0.02 0.00 | 0.00 0.00 | -1.72 -1.72", "O14 | -3.24 -2.68 1.91 | -0.01 -0.01 0.00 | 0.00 0.00 | -1.72 -1.72", "Al3 | 4.77 0.07 1.03 | -0.04 -0.08 0.06 | 0.01 0.00 | 2.59 2.59", "Al4 | 4.76 -2.80 2.82 | 0.00 0.02 -0.06 | 0.01 0.00 | 2.59 2.59", "O15 | 5.45 1.28 -0.26 | 0.00 -0.02 0.01 | 0.00 0.00 | -1.73 -1.72"]}, "curves_in_HSE06": {"columns": "x | Q in u½Å | the cell's energy in eV above its own minimum, of Ca_Al–Si_Al(+1) | of Ca_Al–Si_Al(0). Brackets mark a point that the curve leaves out, as one charge's electrons are changing their state there or before it, and a dash one that wasn't obtained.", "points": ["-1.54 | -2.70 | 2.608 | 8.378", "-1.14 | -2.00 | 1.407 | 5.988", "-0.76 | -1.33 | 0.608 | 4.059", "-0.38 | -0.67 | 0.152 | 2.534", "0.00 | 0.00 | 0.000 | 1.339", "0.25 | 0.44 | 0.060 | 0.759", "0.50 | 0.88 | 0.230 | 0.341", "0.75 | 1.32 | 0.471 | 0.086", "1.00 | 1.76 | (0.656) | 0.000", "1.32 | 2.32 | (0.819) | 0.145", "1.65 | 2.90 | – | 0.608", "1.98 | 3.48 | – | 1.409", "2.31 | 4.07 | – | 2.612"]}, "host_crystal": {"primitive_cell_Å": ["-4.7596 0.0000 0.0000", "2.3798 -4.1219 0.0000", "-2.3798 1.3740 4.3321"], "supercell_matrix": [[-2, -3, -1], [0, 2, -1], [3, 0, -1]], "nearest_image_Å": 12.7, "means_over_directions_in_r²SCAN": {"optical_permittivity": 3.1, "static_permittivity": 10.1, "mean_longitudinal_optical_phonon_meV": 108}, "masses_of_one_band_and_valley_in_HSE06": {"electron": {"density_of_states": 0.38, "harmonic_mean": 0.38}, "hole": {"density_of_states": 2.1, "harmonic_mean": 0.9}}}, "notes_on_the_results": {"notes_with_values_in_HSE06_unless_they_name_another_method": ["In HISS the carrier changes its orbital on the defect between the minima. The curves keep to one orbital, so barriers beyond that change are less sure."]}, "run_times": ["HSE06 relaxation and search for lower electronic states in our DFT code, 3 runs (190 atoms): 19 to 24 s each on one H100.", "HSE06 in our DFT code: both charges' relaxations, the points of both curves, and the searches for lower electronic states (190 atoms): 156 s on one H100.", "HSE06 relaxation of the perfect supercell, and band edges in the primitive cell, in our DFT code (190 atoms): 22 s on one H200.", "HSE06 electron–phonon couplings with the band edges in our DFT code (190 atoms): 107 s on one H100.", "DD-r²SCAN in our DFT code: both charges' relaxations, the points of both curves, and the searches for lower electronic states (190 atoms): 277 s on one H100.", "DD-r²SCAN relaxation of the perfect supercell, and band edges in the primitive cell, in our DFT code (190 atoms): 14 s on one H200.", "HISS in our DFT code: both charges' relaxations, the points of both curves, and the searches for lower electronic states (190 atoms): 248 s on one H100.", "HISS relaxation of the perfect supercell, and band edges in the primitive cell, in our DFT code (190 atoms): 28 s on one H200.", "r²SCAN in our DFT code: both charges' relaxations, the points of both curves, and the searches for lower electronic states (190 atoms): 621 s on 32 vCPUs (Intel Xeon 6975P-C).", "r²SCAN relaxation of the perfect supercell, and band edges in the primitive cell, in our DFT code (190 atoms): 12 s on 32 vCPUs (AMD EPYC)."]}